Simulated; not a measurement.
{"formula": "NiSbF", "space_group": "Pmmn", "property": "electric field gradients and quadrupole couplings", "method": {"name": "r²SCAN", "program": "our DFT code", "known_error": "In our tests on 74 crystals, none a known magnet or with a U, 83 quadrupole couplings lay typically 10% from the measured ones, but small ones can be far off, and in four salts with nearly degenerate d orbitals Fe's Mössbauer splittings were mostly 1.6 to 3 times too large."}, "notes": ["The gradients are for atoms at rest. Vzz is the tensor's principal value of largest size. A coupling is the size of eQVzz/h, for the isotope's tabulated quadrupole moment Q (Stone, IAEA, INDC(NDS)-0833, 2021).", "Spin–orbit coupling is left out, which can move the gradients at and beside Sb. In our tests it moved some heavy elements' by next to nothing, and Bi's in Bi₂Se₃ by over half.", "The gradient at Ni is less sure than the known error says. In our repeats of gradients over 0.3 × 10²¹ V/m² that passed our other checks, our DFT code's and VASP's sizes differed by over a quarter at 17 of 48 sites of Ni and 12 of 44 of Ir, against 4% of all others.", "The gradients are those of the magnetic state, whose order, uneven filling of the orbitals or slight distortion can give a site a gradient or an asymmetry that the structure's symmetry forbids. Where it makes a site's atoms differ, the largest is given. An NQR line leaves out the hyperfine field of that order, which would split it.", "The remaining notes are on the crystal's structure and ground state.", "Without a U, r²SCAN can turn an insulating oxide or halide with moments into a metal."], "caution": "Some of these results are doubtful; see the notes after them.", "values": {"sites": {"Ni": {"Vzz_1e21_V_per_m2": -1.95, "asymmetry": 0.91, "isotope": "61Ni", "quadrupole_coupling_size_MHz": 7.64, "highest_NQR_line_MHz": 4.32}, "Sb": {"Vzz_1e21_V_per_m2": -27.8, "asymmetry": 0.97, "Vzz_axis": "along b", "isotope": "121Sb", "quadrupole_coupling_size_MHz": 365, "highest_NQR_line_MHz": 96.9}, "F": {"Vzz_1e21_V_per_m2": 18.1, "asymmetry": 0.08}}}, "structure": {"origin_choice": 2, "cell": {"a": 3.136, "b": 4.179, "c": 6.724}, "sites": [["Ni", "2a", 0.25, 0.25, 0.2108], ["Sb", "2a", 0.25, 0.25, 0.8141], ["F", "2a", 0.25, 0.25, 0.4994]], "relaxed_in": "r²SCAN", "starting_structure": "a calculated one from the Open Quantum Materials Database"}, "ground_state": {"method": "r²SCAN", "program": "our DFT code", "energy_above_hull_meV_per_atom": 410, "magnetic_order": "ferromagnetic", "kind_of_order_is_decided_in_this_method": false}, "notes_on_the_results": {"notes": ["By Löwdin's projections, Sb's p orbital along the axis of Vzz holds 1.24 electrons, and the two across it 0.91 each on average. These counts move charge from anions to cations, so they compare only between sites with like neighbours, and to about 0.03 electron. In our tests such counts followed large changes of a gradient, but not always those of about 10%.", "At Ni and F, a coarser mesh of k-points may change the gradient by up to a quarter, or by 0.04 × 10²¹ V/m² where it is small.", "Where the asymmetry is near 1, Vzz's sign and axis say little.", "The remaining notes are on the crystal's structure and ground state.", "The crystal's relaxation began in space group Pmn2_1 with 6 atoms in the primitive cell, and ended within 0.03 Å of the higher symmetry of space group Pmmn.", "The magnetic order is undecided, since the lowest states are too close to rank with confidence. DFT often gives a metal weak moments that the real one lacks, so this one's may not be real."]}, "run_times": {"this_property": ["Our DFT code, r²SCAN single point with electric field gradients, 2 runs (6 atoms, spin-polarised): 37 s (2,080 k-points) and 86 s (4,446 k-points) on 16 vCPUs (AMD EPYC).", "Our DFT code, r²SCAN single point (6 atoms, 990 k-points, spin-polarised): 1.7 min on 4 vCPUs (AMD EPYC).", "Together these used 40 vCPU-minutes."]}}